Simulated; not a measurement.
{"fragment": "Ni(iPr-dad)2", "formula": "NiC16H32N4", "covered_by": "H*, 4 in the cell, or 2.6 a nm²", "abbreviations": {"iPr-dad": "1,4-diisopropyl-1,4-diazabutadiene, C8H16N2"}, "face": "NiSi(111)", "about": "Part of a network of reactions for the thermal atomic layer deposition of NiSi on itself. The slab was cut from the crystal at rev-vdW-DF2's lattice (a = 5.156, b = 3.364, c = 5.600 Å), and is 8.2 Å thick, with its lowest 57% of atoms held and Ni and Si outermost. In rev-vdW-DF2 it had the lowest surface energy, by only 1 to 3%, of 39 endings of 9 low-index faces that aren't polar, each in its smallest cell, at chemical potentials midway between those of the film's equilibria with its two neighbouring solids. In rev-vdW-DF2's tests of this slab with Cl, CO and an adatom, a finer k-mesh than the energies' moved an energy of adsorption by up to 0.01 eV (0.8%), a wider cell (where the site was the same) by 0.009 eV (0.7%), and more held layers by 0.03 eV (2.3%), where the percentages are of those energies' mean size.", "method": "Plane-wave PAW DFT in our DFT code. rev-vdW-DF2 made the structures and vibrations, from starts that learned potentials proposed, and r²SCAN+rVV10, optB88-vdW and RPBE are single points on those structures. optB88-vdW is close kin to rev-vdW-DF2, so their agreement shows little. RPBE has no dispersion, so it binds large fragments too weakly, to the slab and to each other. A star marks what is adsorbed. Energies are electronic, with no zero-point energy unless they say so. PET-MAD ran with D3 dispersion. The slab is Ni56Si64, with its lowest 68 atoms held, in a cell of 1.54 nm² by 30 Å, with a dipole correction. Its k-mesh is 2×2 shifted for structures and 3×3 shifted for energies, which are extrapolated from a Gaussian smearing of 0.2 eV. Each energy had a search for lower electronic states. rev-vdW-DF2's also tested for a magnet, and the other methods have spin only where it found one. In a bond or a structure the slab's atoms are marked (s) and the layer's (l), and z is from the slab's highest atom under the layer alone. Atoms count as bonded within 1.22 times the sum of their covalent radii plus 0.1 Å, and hollows of different stacking aren't told apart. Wavenumbers are with the slab held still, so by the reduced mass the stretch of a bond to one of its atoms is too low, by up to about half where that atom is much the lighter. The layer is held still too, so the stretch of a heavy atom's bond to one of its light atoms can be several times too low. The layer's copies are spectators, and whatever the equation names is added to them. Every structure has that same count, which stay whole on the slab but are arranged anew, and its energy is taken against the layer alone, as its own search arranged it, which needn't be the lowest way. What is added can squeeze the spectators into the rest of a small cell, which can cost more than on a wide face at this coverage. Only a metal atom that is added, bare or in a complex, may bond to spectators, and not if one of its ligands is their like. Any other bond to one counts as another species, and so as another step. Whether such a layer would form, or last at a process's temperature, isn't tested here.", "the_layer_alone_in_rev-vdW-DF2": {"copies_by_their_bonds": {"H to 1 Si": 4}}, "known_errors": ["Against 9 binding energies of H, O and small molecules on Ru, Rh and Ir, derived from measurements, the mean absolute error was 0.33 eV (29% of the mean size) in rev-vdW-DF2, 0.49 (43%) in r²SCAN+rVV10, 0.33 (29%) in optB88-vdW and 0.29 (25%) in RPBE. In rev-vdW-DF2, all of them were too strong. RPBE's error is mostly that of NH₃ and two alkanes, which it binds too weakly or not at all. In rev-vdW-DF2, 7 differences between them of over 0.2 eV (0.61 on average) were 25% off, and 100% had the right sign. So rev-vdW-DF2 missed our pass mark (0.2 eV and 25%, with differences under 50% off and 85% right in sign). Trends between faces are barely tested. No measured case had a halogen, a precursor or a large ligand, or was on Mo or a compound.", "In all 26 whole reactions that were checked against tabulated enthalpies (of metal halides, carbonyls and RuO₄), all four methods put the way from the gaseous precursor to the film too far uphill, by a mean 1.6 to 1.9 eV a molecule (47% to 57% of the mean size). Their spread doesn't show this error, and how it's shared among the steps is unknown.", "That check is of clean faces. Among spectators only two values were checked, water's binding among O on Ru and CO's barrier to burning among O on Rh (with 0.44 of a layer, against the measured 0.5), and the mean absolute error was 0.18 eV (20% of the mean size) in rev-vdW-DF2, 0.33 (37%) in r²SCAN+rVV10, 0.18 (21%) in optB88-vdW and 0.27 (30%) in RPBE. These are too few for a pass.", "A lower arrangement may exist. A fragment that is no step's reactant has seldom had such a start.", "Of 161 random states and tops on covered faces, a search twice as long from another seed found one lower by over 0.1 eV for 29 (18%), by 1.12 eV at most, and only a higher one for 25. It found one for 1 of the 2 that had none.", "In 14 random cases with no spin in the narrower cells, VASP's r²SCAN+rVV10 gave the saddles' heights over their two ends within 0.008 eV of this program's on average (1.0% of their mean size), and 0.04 eV at worst."], "search": "The learned potential PET-MAD relaxed 56 starts, and then 32 changes to the lowest. The starts brought the free molecule down onto the layer or into a hole in it, or took its poses from the clean face, so a lower form may lie behind a barrier. Another learned potential relaxed the lowest again. DFT relaxed 5 of the proposed structures.", "reaction": "Ni(iPr-dad)2(g) → Ni(iPr-dad)2*", "its_energy_eV": {"covered": {"rev-vdW-DF2": -1.32, "r²SCAN+rVV10": -1.44, "optB88-vdW": -1.58, "RPBE": 0.55, "range": "2.13 eV, 174% of their mean size (0.26 eV without RPBE)", "signs": "differ, but only by RPBE's"}, "clean": {"rev-vdW-DF2": -2.2, "r²SCAN+rVV10": -2.5, "optB88-vdW": -2.4, "RPBE": 0.35}}, "in_rev-vdW-DF2": {"bonded": "no bond to the slab", "bonded_on_the_clean_face": "Ni to 1 Si; N to 1 Si (×2); C to 1 Si", "bonds_to_the_slab_Å": "none, and the nearest contact is 2.14 Å", "own_bonds_Å": {"C2–C6": 1.53, "C6–C8": 1.53, "Ni1–N12": 1.87, "C6–N12": 1.47, "N12–C13": 1.33, "C13–C15": 1.41, "Ni1–N17": 1.87, "C15–N17": 1.33, "N17–C18": 1.47, "C18–C20": 1.53, "C18–C24": 1.53, "C28–C32": 1.53, "C32–C34": 1.52, "Ni1–N38": 1.89, "C32–N38": 1.47, "N38–C39": 1.32, "C39–C41": 1.42, "Ni1–N43": 1.88, "C41–N43": 1.34, "N43–C44": 1.46, "C44–C46": 1.53, "C44–C50": 1.52}, "bader_charge_e": 0.27, "bader_charges_e": {"Ni1": 0.89, "C2": 0.02, "C6": 0.34, "C8": 0.01, "N12": -1.05, "C13": 0.48, "C15": 0.48, "N17": -1.05, "C18": 0.36, "C20": 0.02, "C24": 0.03, "C28": 0.02, "C32": 0.35, "C34": 0.01, "N38": -1.08, "C39": 0.51, "C41": 0.44, "N43": -1.06, "C44": 0.33, "C46": 0.02, "C50": 0.02}, "work_function_eV": {"the_layer_alone": 4.91, "with_it": 3.61}, "wavenumbers_cm-1": "19 29 31 34 37 49 57 65 72 75 86 99 103 111 117 128 140 161 175 195 203 217 227 239 240 246 250 255 266 279 286 297 310 314 319 358 385 388 397 405 426 454 480 493 504 515 525 553 582 593 617 680 687 748 760 824 829 834 837 852 864 898 902 903 907 923 924 925 928 940 947 1003 1018 1062 1065 1089 1098 1102 1112 1114 1119 1125 1132 1149 1157 1159 1170 1223 1229 1258 1264 1277 1287 1295 1298 1307 1324 1337 1339 1343 1345 1349 1359 1362 1363 1365 1383 1420 1425 1426 1426 1429 1429 1431 1435 1437 1439 1441 1442 1444 1448 1449 1454 1457 1464 1485 1491 2547 2916 2924 2929 2932 2935 2935 2940 2942 2942 2946 2967 2995 2995 2999 3002 3005 3006 3008 3009 3009 3009 3014 3019 3019 3020 3021 3024 3066 3071 3082 3096", "to_the_nearest_spectators_Å": ["H35–H(l) 2.50", "H3–H(l) 2.53", "H42–H(l) 2.55"], "structure_Å": "Ni1 0.00 0.00 4.19; C2 0.98 3.98 4.21; H3 1.00 4.78 3.45; H4 1.73 4.23 4.98; H5 -0.02 3.99 4.69; C6 1.28 2.63 3.55; H7 0.56 2.48 2.72; C8 2.68 2.62 2.95; H9 3.45 2.79 3.72; H10 2.78 3.41 2.19; H11 2.89 1.65 2.46; N12 1.10 1.49 4.46; C13 1.82 1.44 5.58; H14 2.51 2.23 5.88; C15 1.62 0.27 6.34; H16 2.12 0.08 7.29; N17 0.76 -0.59 5.80; C18 0.28 -1.78 6.52; H19 0.22 -2.58 5.77; C20 1.21 -2.25 7.64; H21 2.24 -2.39 7.28; H22 0.84 -3.21 8.02; H23 1.22 -1.55 8.49; C24 -1.14 -1.51 7.03; H25 -1.55 -2.42 7.50; H26 -1.13 -0.70 7.77; H27 -1.80 -1.22 6.20; C28 -2.22 2.19 5.37; H29 -2.95 1.50 5.82; H30 -1.23 1.99 5.82; H31 -2.52 3.22 5.62; C32 -2.19 2.00 3.85; H33 -1.46 2.72 3.43; C34 -3.55 2.30 3.24; H35 -3.53 2.17 2.14; H36 -4.34 1.66 3.65; H37 -3.82 3.34 3.44; N38 -1.65 0.66 3.55; C39 -2.36 -0.25 2.90; H40 -3.37 -0.06 2.53; C41 -1.71 -1.50 2.73; H42 -2.21 -2.36 2.29; N43 -0.48 -1.56 3.25; C44 0.34 -2.72 2.92; H45 0.37 -2.72 1.79; C46 -0.28 -4.07 3.32; H47 0.35 -4.89 2.94; H48 -1.28 -4.20 2.89; H49 -0.35 -4.16 4.41; C50 1.79 -2.59 3.37; H51 1.89 -2.71 4.46; H52 2.39 -3.37 2.88; H53 2.19 -1.61 3.09; H(l) -5.78 2.97 1.42; H(l) 0.07 6.00 1.45; H(l) -4.51 -3.09 1.45"}, "notes": ["Ni(iPr-dad)2* is bound differently on the clean face (Ni to 1 Si; N to 1 Si (×2); C to 1 Si), so the two faces' values are of unlike states."], "run_times": ["a search for a fragment's layers with the learned potential PET-MAD (157 atoms): 5,716 s on 16 vCPUs (Intel Xeon).", "anneals by molecular dynamics, and relaxations with a learned potential, and not DFT (124 atoms): 100 s on one shared H100.", "relaxations with a learned potential, and not DFT, 2 runs (124 to 177 atoms): 1 to 4 s each on one shared H100.", "rev-vdW-DF2 relaxation of a slab in our DFT code, 9 runs (124 to 177 atoms): 77 to 2,277 s each on 16 vCPUs (AMD EPYC, Intel Xeon).", "rev-vdW-DF2 single point on a slab in our DFT code, with a search for lower electronic states, 3 runs (124 atoms): 52 to 559 s each on 16 vCPUs (AMD EPYC, Intel Xeon).", "a search for a fragment's poses with the learned potential PET-MAD (173 atoms): 2,710 s on 16 vCPUs (Intel Xeon).", "a search for a fragment's poses among spectators with the learned potential PET-MAD (177 atoms): 1,121 s on 16 vCPUs (AMD EPYC).", "r²SCAN+rVV10 single point on a slab in our DFT code, with a search for lower electronic states, 2 runs (124 to 177 atoms): 344 to 377 s each on 16 vCPUs (AMD EPYC).", "optB88-vdW single point on a slab in our DFT code, with a search for lower electronic states, 2 runs (124 to 177 atoms): 143 to 155 s each on 16 vCPUs (AMD EPYC, Intel Xeon).", "RPBE single point on a slab in our DFT code, with a search for lower electronic states, 2 runs (124 to 177 atoms): 99 to 100 s each on 16 vCPUs (Intel Xeon).", "a run of our DFT code that needed more memory (177 atoms): 864 s on 16 vCPUs (AMD EPYC).", "rev-vdW-DF2 single point on a slab in our DFT code, with a search for lower electronic states (177 atoms): 1,014 s on 32 vCPUs (Intel Xeon).", "rev-vdW-DF2 force constants of an adsorbate by finite differences in our DFT code, 9 runs (177 atoms): 1,107 to 3,096 s each on 16 vCPUs (AMD EPYC, Intel Xeon)."]}